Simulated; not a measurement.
{"formula": "Sr2Ca(PO4)2", "space_group": "R-3m", "property": "dielectric response", "method": {"name": "r²SCAN perturbation theory, at 0 K", "program": "dft", "known_error": "In our tests against measurements, in r²SCAN, electronic permittivities of main-group and closed-shell compounds were typically 4% too high (65 crystals)."}, "notes": ["The indices and the reflectance, at normal incidence, hold well below the gap and above the vibrations, and the polarisability is by Clausius and Mossotti's relation. A single permittivity is a mean over directions, and the single index and the reflectance follow from the mean electronic permittivity. The principal indices are listed lowest first, and the birefringence is their spread.", "Tensors have x along a and y in the plane of a and b, and a Born tensor is that of the atom at its site's listed position, with a row for each direction of the field. An element's sites are numbered in the structure's order.", "The listed frequencies are harmonic, at Γ and transverse, with each degenerate set given once, and a negative one is imaginary. Stability away from Γ wasn't calculated.", "The remaining notes are on the crystal's structure and ground state.", "The gap in r²SCAN is typically 20 to 30% too narrow, by our tests."], "caution": "Some of these results are doubtful; see the notes after them.", "values": {"static_permittivity": null, "electronic_permittivity": 2.98, "ionic_permittivity": null, "refractive_index": 1.73, "principal_refractive_indices": [1.721, 1.721, 1.736], "birefringence": 0.014, "reflectance_below_the_gap": 0.071, "electronic_polarisability_Å3_per_formula_unit": 15.3, "static_permittivity_tensor": null, "electronic_permittivity_tensor": [[2.96, 0, 0], [0, 2.96, 0], [0, 0, 3.01]], "born_charges_e": [{"site": "Sr", "mean": 2.64, "tensor": [[2.52, 0, 0], [0, 2.52, 0], [0, 0, 2.89]]}, {"site": "Ca", "mean": 2.53, "tensor": [[2.58, 0, 0], [0, 2.58, 0], [0, 0, 2.42]]}, {"site": "P", "mean": 3.35, "tensor": [[3.32, 0, 0], [0, 3.32, 0], [0, 0, 3.42]]}, {"site": "O1", "mean": -1.78, "tensor": [[-1.31, 0, 0], [0, -1.31, 0], [0, 0, -2.7]]}, {"site": "O2", "mean": -1.83, "tensor": [[-2.14, 0.35, 0.28], [0.35, -1.74, -0.16], [0.31, -0.18, -1.6]]}], "infrared_active_frequencies_cm-1": [-15, 135, 212, 215, 232, 437, 553, 557, 949, 1000, 1108], "permittivity_that_each_adds": null, "other_optical_frequencies_cm-1": [144, 150, 153, 173, 175, 181, 250, 403, 565, 618, 960, 992, 1101], "highest_polar_longitudinal_frequency_cm-1": 1197}, "structure": {"cell": {"a": 5.348, "c": 19.52}, "sites": [["Sr", "6c", 0, 0, 0.2049], ["Ca", "3a", 0, 0, 0], ["P", "6c", 0, 0, 0.4037], ["O", "6c", 0, 0, 0.3258], ["O", "18h", 0.1576, 0.8424, 0.5696]], "relaxed_in": "r²SCAN", "starting_structure": "a calculated one, made by putting other elements into a structure from the Materials Project or the Crystallography Open Database and relaxing it with the learned potential PET-OMat"}, "ground_state": {"method": "r²SCAN", "program": "dft", "energy_above_hull_meV_per_atom": 14, "magnetic_order": "none"}, "notes_on_the_results": {"notes": ["The static permittivity is too unsure to count as a result. A polar vibration, at 15i cm⁻¹, is too near zero to tell whether the crystal would distort, since for such a vibration a real frequency under 29 cm⁻¹ can't be told from an imaginary one. From the electrons and the real vibrations alone, the static permittivity would be 10.1 in the plane of a and b and 8.47 along c, with a mean of 9.54. That leaves out a polar vibration that came out imaginary or at zero, so a real crystal's value may be far higher for a field along that vibration's dipole.", "The lowest optical vibration's kinetic energy is 52% Ca and 47% O, and the highest one's 64% O and 36% P.", "By site, the lowest vibration's kinetic energy is 52% Ca, 36% O1 and 11% O2.", "The structure's symmetry forbids piezoelectricity."]}, "run_times": {"this_property": ["r²SCAN DFPT Γ-point phonons, permittivity and Born charges with their ground state (13 atoms, 108 k-points, further k-points of its own for the field's response): 86 s on 4 vCPUs (Intel Xeon Platinum 8488C)."]}}